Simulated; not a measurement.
{"formula": "SrAg2TiS4", "space_group": "I222", "property": "surface energy and band edges", "of": {"face": "(0 1 0)", "termination": "2 S, with SrAg2Ti at 1.37 Å beneath it as cut"}, "method": {"name": "r²SCAN on a slab, with HSE06 for the band edges that are marked so", "program": "dft", "known_error": "In our tests on ten faces, ionisation energies were on average 0.4 eV off in HSE06 and 0.8 in r²SCAN, and up to 1.1 and 1.7 too low (MgO), and seven faces' affinities 0.3 and 0.4 eV off on average, and up to 0.9 and 1.2; the surface energy is untested."}, "notes": ["The cut breaks 7.7 Ag–S (2.75 Å) and 7.7 Sr–S (3.27 Å) bonds per nm², for the two new faces together.", "The slab is bare and stoichiometric. A learned potential (PET-OMat) chose its cut and starting positions, from which r²SCAN relaxed it, with its middle held. A reconstruction may have been missed.", "The remaining notes are on the crystal's structure and ground state.", "r²SCAN puts Cu's and Ag's filled d levels too high, so such a compound's gap is typically 0.6 to 1.1 eV too narrow, and can close."], "values": {"surface_energy_J_per_m2": 0.24, "ionisation_energy_eV": 5.11, "electron_affinity_eV": 4.74, "ionisation_energy_hse06_eV": 5.43, "electron_affinity_hse06_eV": 4.41, "gap_at_face_eV": 0.37, "tensile_surface_stress_averaged_over_directions_N_per_m": 1.0, "outer_atoms_move_out_from_slab_middle_A": {"S": 0.08}}, "structure": {"cell": {"a": 6.631, "b": 7.078, "c": 7.799}, "sites": [["Ag", "4i", 0, 0, 0.3118], ["Sr", "2b", 0.5, 0, 0], ["Ti", "2d", 0, 0.5, 0], ["S", "8k", 0.1899, 0.3065, 0.1687]], "relaxed_in": "r²SCAN", "starting_structure": "a calculated one from the Alexandria database", "slab": {"atoms": 40, "thickness_A": 17.7, "surface_cell": {"a": 6.63, "b": 7.8, "gamma": 90.0}}}, "ground_state": {"method": "r²SCAN", "program": "dft", "energy_above_hull_meV_per_atom": 17, "magnetic_order": "none"}, "run_times": {"this_property": ["The learned potential PET-OMat, first guess at the structure, which DFT may not use (8 atoms): 11 s on 4 vCPUs (Intel Xeon).", "The learned potential PET-OMat, screening and relaxations of candidate slabs, 3 runs (at most 128 atoms): from 45 s (1 face) to 5.8 min (12 faces) on 16 vCPUs, summing to 7.8 min.", "r²SCAN relaxation in a fixed cell, 6 runs (cell with vacuum): from 27 s (24 atoms, 12 k-points, 6 steps) to 84 s (64 atoms, 12 k-points, 6 steps) on 16 vCPUs (AMD EPYC), summing to 4.7 min.", "r²SCAN single point, 7 runs: from 11 s (8 atoms, 200 k-points) to 29 s (24 atoms, 20 k-points, cell with vacuum) on 4 vCPUs (AMD EPYC), summing to 2.2 min.", "r²SCAN single point, 4 runs (cell with vacuum): from 30 s (40 atoms, 20 k-points) to 63 s (64 atoms, 15 k-points) on 16 vCPUs (AMD EPYC), summing to 2.6 min.", "r²SCAN single point with band energies, 3 runs (cell with vacuum): from 41 s (40 atoms, 20 k-points, bands at 16 k-points) to 91 s (64 atoms, 15 k-points, bands at 14 k-points) on 16 vCPUs (AMD EPYC), summing to 2.9 min.", "r²SCAN single point with band energies, 2 runs (8 atoms, bands at 1 k-point): 6 s (108 k-points) and 7 s (96 k-points) on 4 vCPUs (AMD EPYC).", "HSE06 single point, 3 runs: from 14 s (8 atoms, 96 k-points) to 48 s (24 atoms, 9 k-points, cell with vacuum) on 16 vCPUs (AMD EPYC), summing to 1.8 min.", "Together these used 5.5 vCPU-hours.", "These runs were for 3 cuts of its faces together."]}}